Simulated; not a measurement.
{"formula": "TiNbVIr", "space_group": "F-43m", "property": "plasma frequency and Fermi velocity", "method": {"name": "r²SCAN", "program": "The DFT code and BoltzTraP2 26.3.1", "known_error": "In our tests on 28 metals, its plasma frequencies missed the measured ones by 13% in the median and were mostly too high, most of all in the magnets Fe and FeSn, at 1.7 and 2.6 times the measured."}, "notes": ["BoltzTraP2 interpolated the bands from 120 irreducible k-points. The sums over the Fermi surface are at 300 K, without spin–orbit coupling. The plasma frequency is Drude's, unscreened. All electrons are taken to have one mean free path λ, which isn't calculated. Correlations that make electrons heavier are left out."], "structure": {"cell": {"a": 6.203}, "sites": [["Ti", "4a", 0, 0, 0], ["Nb", "4c", 0.25, 0.25, 0.25], ["V", "4b", 0.5, 0.5, 0.5], ["Ir", "4d", 0.75, 0.75, 0.75]], "relaxed_in": "r²SCAN", "starting_structure": "a calculated one from the Alexandria database"}, "values": {"plasma_frequency_eV": 5.02, "rms_fermi_velocity_1e5_m_per_s": 4.86, "resistivity_times_mean_free_path_1e-16_ohm_m2": 10.2}, "ground_state": {"method": "r²SCAN", "program": "dft", "energy_above_hull_meV_per_atom": 86, "magnetic_order": "none"}, "notes_on_the_results": {"notes": ["On their own k-mesh, these sums have 0.61 states per eV and atom at the Fermi level."]}, "run_times": {"this_property": ["r²SCAN single point with band energies, 3 runs (4 atoms, 9×9×9 k-mesh): from 7 s (bands at 56 k-points) to 18 s (bands at 320 k-points) on 4 vCPUs (AMD EPYC), summing to 35 s.", "BoltzTraP2, band interpolation and Boltzmann transport, 2 runs (4 atoms, 5 bands): 7 s (56 irreducible k-points) and 8 s (120 irreducible k-points) on 4 vCPUs (Intel Xeon).", "Together these used 3.3 vCPU-minutes."]}}